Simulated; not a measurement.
{"formula": "Zn2GeSiP4", "space_group": "I-4", "property": "point defect", "of": {"defect": "Sb on Ge's site"}, "method": {"name": "r²SCAN supercell at one k-point, searched from several starting structures in PBEsol, corrected for its size, and set against HSE06's band edges", "program": "VASP 6.6.1, with our DFT code for the band edges and the permittivity, and pydefect 0.10.1 for the correction"}, "notes": ["Charges from +1 to −1 were calculated, in a supercell of 48 atoms whose images lie 10.1 Å apart. There, at one mean-value k-point, away from Γ, VASP relaxed eleven defect structures with PBEsol, and then, with r²SCAN, the best at each charge that the defect held. A relaxation stops, often at its first step in the second functional, once it is predicted to gain under 4 meV more in the first or 8 meV in the second, and that gain is counted. One that runs out of steps may have up to 50 meV left. The size correction (after Kumagai and Oba) uses a static permittivity of 11.7 to 11.9 by axis.", "The remaining notes are on the crystal's structure and ground state.", "The gap in r²SCAN is typically 20 to 30% too narrow, by our tests."], "caution": "Some of these results are doubtful; see the notes after them.", "values": {"host_band_gap_eV": 1.89, "stable_charges": [1, 0, -1], "transition_levels": [{"charges": "+1/0", "above_valence_band_eV": 1.51, "below_conduction_band_eV": 0.37}, {"charges": "0/-1", "above_valence_band_eV": 1.81, "below_conduction_band_eV": 0.07}], "formation_energy_with_fermi_level_at_valence_band_top_eV": {"+1": 0.24, "0": 1.76, "-1": 3.57}, "formation_energy_with_fermi_level_in_mid_gap_eV": 1.19, "growth_for_these_energies": {"favours_the_defect": "most", "chemical_potentials_from_elements_at_0_K_eV": {"Sb": 0.0, "Ge": -0.17}, "in_equilibrium_with": ["elemental Sb", "solid ZnGeP₂ from the Materials Project", "solid ZnP₂ from the Materials Project"]}, "unpaired_electrons": {"+1": 0, "0": 1, "-1": 0}, "capture_of_a_carrier": {"charge_before": 0, "captures": "hole", "zero_phonon_line_eV": 1.51, "relaxation_energy_eV": 0.24, "mean_phonon_energy_meV": 34, "huang_rhys_factor": 7.0, "classical_barrier_to_nonradiative_capture_eV": 1.7, "emission_peak_if_radiative_eV": 1.28, "emission_width_at_300_K_eV": 0.28}}, "structure": {"cell": {"a": 5.413, "c": 10.595}, "sites": [["Zn", "2a", 0, 0, 0], ["Zn", "2c", 0, 0.5, 0.25], ["Ge", "2b", 0, 0, 0.5], ["Si", "2d", 0, 0.5, 0.75], ["P", "8g", 0.2395, 0.2563, 0.6277]], "relaxed_in": "r²SCAN", "starting_structure": "a calculated one from the Open Quantum Materials Database"}, "ground_state": {"method": "r²SCAN", "program": "our DFT code", "energy_above_hull_meV_per_atom": 0, "magnetic_order": "none"}, "notes_on_the_results": {"notes": ["Aligned by the mean electrostatic potential, HSE06's valence-band top lies 0.30 eV below r²SCAN's, and its conduction-band bottom 0.17 eV above r²SCAN's, whose gap is 1.41 eV with the supercell's settings. Unless it is said below, a deep level stays put while those edges move, so its depth changes by that edge's shift.", "At a charge of +1, it has 4 P at 2.48 Å, where Ge had 4 P at 2.33 Å. At a charge of 0, with one unpaired electron and 74% of the atoms' spin on three P and one Sb, it has 4 P at 2.53 to 2.57 Å, where Ge had 4 P at 2.33 Å. At a charge of −1, it has 4 P at 2.55 to 2.67 Å, where Ge had 4 P at 2.33 Å, and lies 0.4 Å off the site.", "At a charge of 0 the defect can capture a hole from the valence-band top, which frees 1.51 eV. The atoms then move, by 2.3 amu^½ Å in mass-weighted distance, and give 0.24 eV to phonons, so the emission peaks at 1.28 eV. Of that relaxation, 0.02 eV is the correction for the cell's size, mostly for the ions' polarisation beyond it. The motion and its forces are only those within the cell. By the forces that set off that motion, the phonons' mean energy is 34 meV, and so the Huang–Rhys factor is 7.0. That makes the band 0.21 eV wide at half its height in the cold, and 0.28 eV at 300 K. The two states' parabolas cross 1.7 eV up, which is the classical barrier to capture without light. Any error in HSE06's gap passes into these energies. Stiff modes rule the phonons' mean energy, so the Huang–Rhys factor is a lower bound. In our tests in GaN, this method's emission peaks were 0.15 to 0.9 eV too low.", "These further numbers aren't settled. At a charge of 0 the search for a trapped electron found one that is bound by 0.38 eV, but only 22% of it lies on its leading atom. The distortion that traps the electron costs 0.23 eV, so that its light would peak at 1.28 eV.", "The level (0/−1) lies inside r²SCAN's own conduction band, and would leave the gap if it moved with that edge to HSE06's. The level (0/−1) lies so near the conduction-band bottom that the charge −1 may not be stable. Only the nearest neighbours are listed, so longer bonds may be left out."], "on_the_method": {"known_error": "Twenty donors' levels were 0.15 eV from measured ones on average, but the seven deeper than 0.1 eV were 0.4 off and the worst 1.4; formation energies were 0.5 eV off for Schottky and Frenkel pairs, nearly all in halides, and a like calculation of neutral oxygen vacancies was 0.8 eV off."}}, "run_times": {"this_property": ["Our DFT code, r²SCAN single point (8 atoms, 75 k-points): 7 s on 4 vCPUs (AMD EPYC).", "Our DFT code, HSE06 single point with band energies, 2 runs (8 atoms, 5×5×5 k-mesh): 62 s (bands at 1 k-point) and 91 s (bands at 3 k-points) on 16 vCPUs (AMD EPYC).", "Our DFT code, r²SCAN single point with band energies (8 atoms, 128 k-points, bands at 4 k-points): 10 s on 4 vCPUs (AMD EPYC).", "Our DFT code, r²SCAN DFPT Γ-point phonons, permittivity and Born charges with their ground state (8 atoms, 5×5×5 k-mesh, further k-points of its own for the field's response): 27 s on 16 vCPUs (AMD EPYC).", "pydefect, finite-size charge corrections, 15 runs: 2 to 3 s each on 4 vCPUs, summing to 32 s.", "Its runs, timed or not, include those on the perfect crystal, and any on an element, but not those behind its hull of competing phases."]}}